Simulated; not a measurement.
{"title": "AsH₃(g) → AsH₂* + H*, at the two atoms of one dimer (bare Ge and bare Ge) on Ge(001)-2×1, strained by +1.5% in its plane", "sort": "dissociative adsorption", "process": "epitaxy on Ge from the vapour, or its doping, pretreatment or contamination", "equation": "AsH₃(g) → AsH₂* + H*", "surface": "Ge(001)-2×1, strained by +1.5% in its plane: rows of dimers, eight to a cell. It is clean. The site is the two atoms of one dimer (Ge and Ge), which are bare. In the equation, * marks a group on the surface.", "molecules": ["arsine"], "series": [{"series": "dissociative adsorption, as the strain changes (reaction: AsH₃(g) → AsH₂* + H*; crystal: Ge; face: (001)-2×1; cover of the other sites: none; at the two atoms of one dimer (bare Ge and bare Ge))", "what_changes": "the strain", "here": "strained by +1.5% in its plane"}, {"series": "dissociative adsorption, as the crystal changes (reaction: AsH₃(g) → AsH₂* + H*; face: (001)-2×1; cover of the other sites: none; site: the two atoms of one dimer; strain: strained by +1.5% in its plane)", "what_changes": "the crystal", "here": "Ge, at the two atoms of one dimer (bare Ge and bare Ge)"}, {"series": "dissociative adsorption, as the reaction changes (crystal: Ge; face: (001)-2×1; cover of the other sites: none; strain: strained by +1.5% in its plane; at the two atoms of one dimer (bare Ge and bare Ge))", "what_changes": "the reaction", "here": "AsH₃(g) → AsH₂* + H*"}], "method": {"slab": "The slab has 7 atomic layers, and was built, before its strain, at the bulk's r²SCAN+rVV10 lattice constants. Its lowest two layers are held, as is the underside's ending of H. The top's reconstruction and cover were chosen, and weren't tested against others. For this record DFT relaxed all but the 64 held atoms of the slab's 144 (Ge₁₁₂H₃₂), in a periodic cell of 16.24 by 16.24 Å at 90° (2.64 nm²) that is 25 Å high.", "dft": "Plane-wave PAW DFT in our DFT code, with a cutoff of 510 eV (around which the plane waves fade out), the single k-point (0.25, 0.25), Gaussian smearing of 0.02 eV and a dipole correction. Each gas is one molecule in a box, at the same cutoff. Structures were converged on r²SCAN+rVV10's own forces, to 0.03 eV/Å unless a doubt says otherwise, by our optimiser, in which a learned potential only chooses the next point. Each energy is then a single point with a search for lower electronic states, magnetic ones included. The values in HSE06-D3(BJ), rev-vdW-DF2 and RPBE are such single points on r²SCAN+rVV10's structures, and not those methods' own minima or saddles. RPBE has no dispersion term, so can put a state that dispersion binds, as it does a large adsorbed molecule, far too high.", "search": "Paths were searched with the potential PET-MAD (PET-MAD-S 1.6, learned from r²SCAN without spin), with D3(BJ) added. From 2 choices of reacting atoms it relaxed 215 poses with the bonds half made, tried to climb from 25 of them to saddles, and drove the bonds from 20 other starts, and found 44 paths, repeats included. Some of those tries were on this slab with its other bare atoms of group IV capped by H, since the potential can let them catch the fragments. A saddle from there was only a first guess on the bare slab. 3 of the lowest paths were then tried in DFT. The record gives one that runs downhill from the gas if there is one, and otherwise the lowest, preferring those without side reactions. Each saddle has a negative curvature in DFT, and was followed down on both sides. A lower path, or another reaction altogether, may exist. Any barrier between the gas and the path's start wasn't searched for in DFT.", "zero_point_terms": "They are harmonic, from the vibrations of 10 atoms at and around the reacting bonds, with all the others held. Each is for r²SCAN+rVV10's own states, and needn't suit a method whose value is between others.", "warnings": "The optimiser's points go through the program's interface for dynamics, which can warn of a trajectory's energy whenever the search jumps to an unrelated structure. A real change of electronic state at a given structure shows against its single point, and is then listed as a doubt."}, "known_errors": ["This sort of step missed our check against measurements. Against 3 measured activation energies of hydrides' and HCl's sticking on Si(001) and Ge(001), with zero-point terms added and the lowest of our mechanisms for each, r²SCAN+rVV10 was off by 0.33 eV on average (98% of their mean size), and too low in each. On the same structures the error was 0.26 eV (77%) in HSE06-D3(BJ), 0.21 eV (62%) in rev-vdW-DF2, 0.19 eV (57%) in RPBE. An apparent activation energy of sticking is only a rough measure of the saddle's energy from the gas.", "In 94 random steps of this kind, a second search with two to four times the tries found a path more than 0.1 eV lower, or one with no barrier, in 6, where barriers averaged 1.0 eV. Six slower ones hadn't ended, and neither search can find a mechanism that wasn't among its routes.", "On our structures, mostly of non-metals, VASP's single points repeated 133 of r²SCAN+rVV10's barriers to 0.008 eV on average (1% of their mean size), and 159 reaction energies to 0.012 eV (1%). A finer k-mesh moved such values by under 0.01 eV on average (under 1%), and by 0.17 eV at most.", "Energies are electronic ones, extrapolated to no smearing, with no zero-point, thermal or entropy terms and no spin–orbit coupling. They hold for this slab and coverage, and the slab's size wasn't varied for this case."], "reacting_bonds": {"site_and_mechanism": "AsH₂ goes to a surface Ge atom and H to the other", "bonds_to_form": ["As145–Ge11", "H146–Ge12"], "bonds_to_break": ["As145–H146"]}, "outcome": "One saddle was found on the path.", "values": [{"quantity": "barrier", "definition": "The energy of the saddle less that of the path's start.", "eV": {"r²SCAN+rVV10": 0.67, "HSE06-D3(BJ)": 0.76, "rev-vdW-DF2": 0.7, "RPBE": 0.69}, "agreement": "The slab's 3 methods with dispersion span 0.09 eV, or 13% of r²SCAN+rVV10's value.", "zero_point_term_to_add_eV": {"r²SCAN+rVV10": -0.1}}, {"quantity": "saddle's energy from the gas", "definition": "The energy of the saddle less that of the reactants apart. It's negative where the saddle lies below the gas's level.", "eV": {"r²SCAN+rVV10": -0.14, "HSE06-D3(BJ)": -0.19, "rev-vdW-DF2": 0.08, "RPBE": 0.49}, "agreement": "The slab's 3 methods with dispersion disagree on the sign, and span 0.27 eV, or 193% of r²SCAN+rVV10's value. RPBE, without dispersion, has the opposite sign to r²SCAN+rVV10.", "zero_point_term_to_add_eV": {"r²SCAN+rVV10": -0.03}}, {"quantity": "reverse barrier", "definition": "The energy of the saddle less that of the path's end.", "eV": {"r²SCAN+rVV10": 1.63, "HSE06-D3(BJ)": 1.65, "rev-vdW-DF2": 1.48, "RPBE": 1.52}, "agreement": "The slab's 3 methods with dispersion span 0.17 eV, or 10% of r²SCAN+rVV10's value.", "zero_point_term_to_add_eV": {"r²SCAN+rVV10": -0.08}}, {"quantity": "adsorption energy", "definition": "The energy of the path's start less that of the reactants apart. It's negative where the gas binds. In that state Ge11–As145 formed already, though none of the step's bonds has parted. Only places near the reacting sites were searched.", "eV": {"r²SCAN+rVV10": -0.81, "HSE06-D3(BJ)": -0.95, "rev-vdW-DF2": -0.62, "RPBE": -0.21}, "agreement": "The slab's 3 methods with dispersion agree on the sign, and span 0.33 eV, or 41% of r²SCAN+rVV10's value. RPBE, without dispersion, has the same sign as r²SCAN+rVV10.", "zero_point_term_to_add_eV": {"r²SCAN+rVV10": 0.06}}, {"quantity": "reaction energy", "definition": "The energy of the path's end less that of the reactants apart. It's negative where the step releases energy. The product is the minimum in which this path ends, and may not be the lowest.", "eV": {"r²SCAN+rVV10": -1.77, "HSE06-D3(BJ)": -1.84, "rev-vdW-DF2": -1.4, "RPBE": -1.03}, "agreement": "The slab's 3 methods with dispersion agree on the sign, and span 0.44 eV, or 25% of r²SCAN+rVV10's value. RPBE, without dispersion, has the same sign as r²SCAN+rVV10.", "zero_point_term_to_add_eV": {"r²SCAN+rVV10": 0.05}}], "rate_constants": {"about": "log₁₀ of rates in s⁻¹ over one saddle at one site, by harmonic transition-state theory. Each takes its method's energies, and r²SCAN+rVV10's quantum vibrations of the atoms that the zero-point terms cover, with those under 50 cm⁻¹ raised to that. The spread is that of the methods with dispersion. It isn't the whole error, since tunnelling, other paths, anharmonic motion and the other atoms' entropy are left out. None is given where a barrier is too low for the theory, or from a molecule that the method binds by under 3kT. They haven't been checked against measurements, and aren't rates of growth or etching.", "tables": [{"of": "From the gas over the saddle. It's for a free site and an ideal gas at 1 Torr, and holds while adsorbed molecules mostly desorb again. None is given where they would mostly fill the site.", "rates": [{"celsius": 300, "log10_per_second": {"r²SCAN+rVV10": 3.3, "HSE06-D3(BJ)": 3.8, "rev-vdW-DF2": 1.4, "RPBE": -2.2}, "spread_in_decades": 2.4}, {"celsius": 400, "log10_per_second": {"r²SCAN+rVV10": 3.2, "HSE06-D3(BJ)": 3.6, "rev-vdW-DF2": 1.5, "RPBE": -1.5}, "spread_in_decades": 2.1}, {"celsius": 500, "log10_per_second": {"r²SCAN+rVV10": 3.1, "HSE06-D3(BJ)": 3.4, "rev-vdW-DF2": 1.7, "RPBE": -1.0}, "spread_in_decades": 1.7}]}, {"of": "From the path's start over the saddle. The molecule can desorb instead, so this doesn't rank gases by how readily they react.", "rates": [{"celsius": 300, "log10_per_second": {"r²SCAN+rVV10": 7.2, "HSE06-D3(BJ)": 6.4, "rev-vdW-DF2": 7.0, "RPBE": null}, "spread_in_decades": 0.8}, {"celsius": 400, "log10_per_second": {"r²SCAN+rVV10": 8.0, "HSE06-D3(BJ)": 7.3, "rev-vdW-DF2": 7.8, "RPBE": null}, "spread_in_decades": 0.7}, {"celsius": 500, "log10_per_second": {"r²SCAN+rVV10": 8.6, "HSE06-D3(BJ)": 8.0, "rev-vdW-DF2": 8.4, "RPBE": null}, "spread_in_decades": 0.6}]}, {"of": "Backwards from the path's end over the saddle.", "rates": [{"celsius": 300, "log10_per_second": {"r²SCAN+rVV10": -0.8, "HSE06-D3(BJ)": -0.9, "rev-vdW-DF2": 0.5, "RPBE": 0.2}, "spread_in_decades": 1.4}, {"celsius": 400, "log10_per_second": {"r²SCAN+rVV10": 1.3, "HSE06-D3(BJ)": 1.2, "rev-vdW-DF2": 2.4, "RPBE": 2.2}, "spread_in_decades": 1.2}, {"celsius": 500, "log10_per_second": {"r²SCAN+rVV10": 2.8, "HSE06-D3(BJ)": 2.7, "rev-vdW-DF2": 3.8, "RPBE": 3.6}, "spread_in_decades": 1.1}]}]}, "states": {"about": "All of these are r²SCAN+rVV10's, unless a key names another method. An atom's number is its place in the cell, and a bonded neighbour is any atom within about 1.3 times the sum of the covalent radii, which at a saddle can be a mere contact. Energies count from the surface before the step, with any arriving gas far away. An imaginary wavenumber is from DFT's curvature along a direction that the optimiser's model gave, so its size is a lower limit. Stiff vibrations are the harmonic ones above 1300 cm⁻¹, of the atoms around the reacting bonds alone. Bader's charges are left out where their basins were doubtful, and on a slab with covalent bonds between like atoms, where their signs can mislead. Löwdin's are on another scale, and are too positive by the electrons that their orbitals miss, as their mean shows. A slab's gap and edges are those of the whole thin slab at its k-points, surface states and underside included, so they aren't the material's own. Those points omit Γ, so they can overstate even the slab's gap, and serve only to compare states. Where a molecule has no bound empty level, its LUMO is a state of its box. The dipole is the whole cell's, and is positive where its positive end is on top.", "in_order": [{"state": "the surface before the step", "is": "a minimum", "bonded_neighbours_Å": {"Ge11": "Ge23 2.46, Ge27 2.46, Ge12 2.54", "Ge12": "Ge11 2.54, Ge24 2.54, Ge28 2.54"}, "loewdin_charges_e": {"Ge11": 0.2, "Ge12": -0.09, "mean of all atoms": 0.03}, "gap_eV": {"r²SCAN+rVV10": 0.62, "HSE06-D3(BJ)": 0.96}, "band_edges_from_the_vacuum_eV": {"r²SCAN+rVV10": {"highest_filled": -5.13, "lowest_empty": -4.51}, "HSE06-D3(BJ)": {"highest_filled": -5.22, "lowest_empty": -4.25}}, "dipole_e_Å": -0.1}, {"state": "the arriving gas", "is": "a molecule of AsH₃", "lengths_Å": {"As145–H146": 1.52}, "stiff_vibrations_per_cm": [2189, 2204, 2204], "bonded_neighbours_Å": {"As145": "H148 1.52, H147 1.52, H146 1.52", "H146": "As145 1.52"}, "loewdin_charges_e": {"As145": 0.09, "H146": 0.03, "mean of all atoms": 0.04}, "homo_lumo_gap_eV": {"r²SCAN+rVV10": 6.79, "HSE06-D3(BJ)": 6.85}}, {"state": "the path's start", "is": "a minimum", "energy_eV": -0.81, "lengths_Å": {"As145–Ge11": 2.53, "H146–Ge12": 4.48, "As145–H146": 1.5}, "stiff_vibrations_per_cm": [2183, 2243, 2260], "bonded_neighbours_Å": {"Ge11": "Ge23 2.49, Ge27 2.49, Ge12 2.59, As145 2.53", "Ge12": "Ge28 2.56, Ge24 2.56, Ge11 2.59", "As145": "H148 1.50, H146 1.50, H147 1.51, Ge11 2.53", "H146": "As145 1.50"}, "loewdin_charges_e": {"Ge11": 0.05, "Ge12": -0.11, "As145": 0.41, "H146": 0.06, "mean of all atoms": 0.03}, "gap_eV": {"r²SCAN+rVV10": 0.63, "HSE06-D3(BJ)": 0.97}, "dipole_e_Å": 0.35}, {"state": "the saddle", "is": "a saddle", "energy_eV": -0.14, "lengths_Å": {"As145–Ge11": 2.48, "H146–Ge12": 2.01, "As145–H146": 1.7}, "angles_deg": {"H146–As145–Ge11": 84, "As145–H146–Ge12": 119}, "imaginary_wavenumber_per_cm": 841, "stiff_vibrations_per_cm": [2122, 2240], "bonded_neighbours_Å": {"Ge11": "Ge23 2.47, Ge27 2.47, Ge12 2.56, As145 2.48", "Ge12": "Ge28 2.51, Ge24 2.51, Ge11 2.56", "As145": "H148 1.50, H147 1.52, H146 1.70, Ge11 2.48", "H146": "As145 1.70"}, "loewdin_charges_e": {"Ge11": 0.02, "Ge12": -0.1, "As145": 0.26, "H146": 0.05, "mean of all atoms": 0.03}, "gap_eV": {"r²SCAN+rVV10": 0.62, "HSE06-D3(BJ)": 0.96}, "dipole_e_Å": 0.24}, {"state": "the path's end", "is": "a minimum", "energy_eV": -1.77, "lengths_Å": {"As145–Ge11": 2.45, "H146–Ge12": 1.54, "As145–H146": 3.89}, "stiff_vibrations_per_cm": [2044, 2139, 2153], "bonded_neighbours_Å": {"Ge11": "As145 2.45, Ge23 2.48, Ge27 2.48, Ge12 2.51", "Ge12": "H146 1.54, Ge28 2.47, Ge24 2.47, Ge11 2.51", "As145": "H148 1.52, H147 1.52, Ge11 2.45", "H146": "Ge12 1.54"}, "loewdin_charges_e": {"Ge11": 0.07, "Ge12": 0.11, "As145": 0.04, "H146": -0.02, "mean of all atoms": 0.03}, "gap_eV": {"r²SCAN+rVV10": 0.64, "HSE06-D3(BJ)": 0.99}, "dipole_e_Å": -0.09}]}, "structures": {"about": "Positions in Å of the reacting groups and the atoms that hold them, with the vacuum along +z. The slab is periodic in its plane, so two bonded atoms may be printed a cell apart. The minima and saddles are r²SCAN+rVV10's.", "the path's start": "Ge11 9.02 8.12 14.96; Ge12 11.51 8.12 15.68; Ge23 8.24 5.96 13.99; Ge24 12.06 6.23 14.05; Ge27 8.23 10.28 13.99; Ge28 12.06 10.01 14.05; As145 7.71 8.12 17.13; H146 7.93 7.03 18.14; H147 6.22 8.02 16.96; H148 7.78 9.32 18.03", "the saddle": "Ge11 8.90 8.12 14.98; Ge12 11.41 8.12 15.44; Ge23 8.22 5.94 14.01; Ge24 12.07 6.17 14.01; Ge27 8.22 10.29 14.03; Ge28 12.08 10.08 14.02; As145 8.93 8.03 17.46; H146 10.61 7.87 17.26; H147 7.94 7.29 18.33; H148 8.78 9.43 18.00", "the path's end": "Ge11 8.80 8.12 15.19; Ge12 11.31 8.12 15.22; Ge23 8.25 6.00 14.02; Ge24 12.07 6.12 13.98; Ge27 8.24 10.24 14.02; Ge28 12.07 10.12 13.98; As145 8.08 8.02 17.53; H146 11.87 8.12 16.65; H147 6.62 8.18 17.12; H148 8.24 9.52 17.69"}, "run_times": ["relaxations with the learned potential PET-MAD and D3(BJ) (144 atoms): 37 s on 8 vCPUs (AMD EPYC).", "r²SCAN+rVV10 relaxation in our DFT code, with the learned potential PET-MAD choosing the steps, 5 runs (144 to 148 atoms): 68 to 611 s each on 16 vCPUs (AMD EPYC).", "r²SCAN+rVV10 single point in our DFT code, with a search for lower electronic states, 8 runs (144 to 148 atoms): 164 to 289 s each on 16 vCPUs (AMD EPYC).", "search for the step's paths with the learned potential PET-MAD and D3(BJ), 2 runs (148 to 162 atoms): 2,554 to 2,764 s each on 16 vCPUs (AMD EPYC, Intel Xeon).", "r²SCAN+rVV10 relaxation of a molecule in our DFT code, with the learned potential PET-MAD choosing the steps (4 atoms): 14 s on 8 vCPUs (AMD EPYC).", "r²SCAN+rVV10 single point of a molecule in our DFT code, with a search for lower electronic states (4 atoms): 15 s on 8 vCPUs (AMD EPYC).", "r²SCAN+rVV10 search for saddles and their ends in our DFT code, with the learned potential PET-MAD choosing the steps (148 atoms): 1,649 s on 16 vCPUs (AMD EPYC).", "rev-vdW-DF2 single point of a molecule in our DFT code, with a search for lower electronic states (4 atoms): 11 s on 8 vCPUs (AMD EPYC).", "RPBE single point of a molecule in our DFT code, with a search for lower electronic states (4 atoms): 7 s on 8 vCPUs (AMD EPYC).", "HSE06-D3(BJ) single point of a molecule in our DFT code, with a search for lower electronic states (4 atoms): 12 s on 8 vCPUs (AMD EPYC).", "rev-vdW-DF2 single point in our DFT code, with a search for lower electronic states (144 atoms): 136 s on 16 vCPUs (AMD EPYC).", "RPBE single point in our DFT code, with a search for lower electronic states (144 atoms): 146 s on 16 vCPUs (AMD EPYC).", "HSE06-D3(BJ) single point in our DFT code, with a search for lower electronic states (144 atoms): 35 s on one H200.", "rev-vdW-DF2 single points on 3 structures in our DFT code, with a search for lower electronic states (148 atoms): 457 s on 16 vCPUs (AMD EPYC).", "RPBE single points on 3 structures in our DFT code, with a search for lower electronic states (148 atoms): 422 s on 16 vCPUs (AMD EPYC).", "HSE06-D3(BJ) single points on 3 structures in our DFT code, with a search for lower electronic states (148 atoms): 114 s on one H200.", "r²SCAN+rVV10 force constants by finite differences in our DFT code, 4 runs (144 to 148 atoms): 790 to 1,570 s each on 16 vCPUs (AMD EPYC).", "r²SCAN+rVV10 force constants by finite differences in our DFT code (4 atoms): 38 s on 8 vCPUs (AMD EPYC)."]}